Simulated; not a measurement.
{"formula": "Y2AgAuS4", "space_group": "P-6m2", "property": "phonon spectrum", "method": {"name": "harmonic phonons by finite displacements in r²SCAN+rVV10", "program": "Our DFT code for the forces and phonopy 4.13 for the interpolation, with our own scripts for the force constants and sums", "known_error": "In our tests of r²SCAN, 11 of 136 crystals with a measured structure had an imaginary mode, and in 7 crystals whose lowest mode was at 20i to 73i cm⁻¹, VASP's lay within 9 cm⁻¹ of it."}, "notes": ["The force constants are from frozen waves at 4 distinct wavevectors, on a superlattice that is at least 8 Å across.", "The LO–TO splitting is from Born charges and ε∞ found by perturbation theory in our DFT code with r²SCAN.", "The zone's boundary is listed only where a wave doubles the cell.", "The dispersion's lines are in the reciprocal axes of the conventional cell, and run from Γ up to the wave that doubles the primitive cell. A point with * is interpolated, which is least sure for the lowest branches, and can make a real mode imaginary. At ζ = 0 the longitudinal modes have their shift for that direction. On a superlattice under 10 Å across, a low mode with * can be off by half or more, as one was in our test of HfVGe.", "A negative frequency is an imaginary one.", "The values leave out spin–orbit coupling.", "The remaining notes are on the crystal's structure and ground state.", "r²SCAN+rVV10 puts Cu's and Ag's filled d levels too high, so such a compound's gap is typically 0.6 to 1.1 eV too narrow, and can close.", "With spin–orbit coupling a gap in r²SCAN+rVV10 is usually too narrow, so it needn't be nearer the real one than the gap without."], "caution": "Some of these results are doubtful; see the notes after them.", "values": {"has_imaginary_modes": true, "most_imaginary_frequency_cm-1": -14, "most_imaginary_at": "Γ", "highest_frequency_cm-1": 409, "optical_frequencies_at_gamma_cm-1": [-14, -14, 44, 44, 59, 59, 115, 148, 183, 201, 201, 208, 208, 210, 210, 220, 220, 366, 370, 398, 409], "frequencies_at_zone_boundary_cm-1": {"A": [-9, -9, -5, -5, 47, 47, 56, 56, 62, 78, 167, 184, 203, 203, 205, 205, 212, 212, 219, 219, 370, 390, 402, 409], "L": [15, 26, 37, 40, 58, 62, 83, 85, 90, 109, 203, 208, 208, 208, 219, 225, 233, 235, 256, 259, 341, 362, 378, 394], "M": [16, 30, 37, 40, 46, 69, 80, 88, 89, 110, 204, 204, 208, 214, 217, 226, 230, 239, 253, 261, 341, 362, 378, 394]}, "dispersion_cm-1": {"(ζ, 0, 0)": {"ζ = 0": [-14, -14, 0, 0, 0, 44, 44, 59, 60, 115, 148, 183, 201, 201, 208, 210, 210, 211, 220, 304, 366, 370, 398, 409], "ζ = 1/8*": [15, 27, 33, 40, 42, 43, 61, 65, 84, 118, 140, 172, 194, 203, 207, 216, 218, 224, 234, 301, 363, 365, 394, 405], "ζ = 1/4*": [29, 31, 36, 38, 42, 69, 79, 91, 116, 139, 139, 155, 191, 202, 218, 220, 228, 230, 258, 290, 351, 363, 386, 399], "ζ = 3/8*": [23, 33, 37, 41, 41, 79, 86, 87, 91, 123, 184, 187, 198, 209, 219, 227, 227, 237, 259, 272, 343, 362, 380, 396], "ζ = 1/2": [16, 30, 37, 40, 46, 69, 80, 88, 89, 110, 204, 204, 208, 214, 217, 226, 230, 239, 253, 261, 341, 362, 378, 394]}, "(ζ, ζ, 0)": {"ζ = 0": [-14, -14, 0, 0, 0, 44, 44, 59, 60, 115, 148, 183, 201, 201, 208, 210, 210, 211, 220, 304, 366, 370, 398, 409], "ζ = 1/6*": [30, 32, 35, 38, 42, 87, 90, 91, 113, 140, 142, 150, 198, 208, 212, 221, 232, 240, 257, 283, 348, 362, 384, 398], "ζ = 1/4*": [22, 31, 35, 39, 40, 67, 85, 102, 133, 137, 170, 170, 214, 220, 223, 231, 234, 241, 243, 255, 341, 361, 379, 394], "ζ = 1/3*": [15, 29, 34, 35, 40, 55, 82, 99, 163, 164, 165, 166, 226, 227, 229, 229, 230, 233, 236, 240, 340, 361, 377, 394], "ζ = 1/2": [16, 30, 37, 40, 46, 69, 80, 88, 89, 110, 204, 204, 208, 214, 217, 226, 230, 239, 253, 261, 341, 362, 378, 394]}, "(0, 0, ζ)": {"ζ = 0": [-14, -14, 0, 0, 0, 44, 44, 59, 59, 116, 148, 190, 201, 201, 208, 208, 210, 210, 220, 220, 370, 390, 403, 409], "ζ = 1/8*": [-13, -13, -1, -1, 18, 44, 44, 59, 59, 111, 152, 190, 201, 201, 208, 208, 211, 211, 220, 220, 370, 390, 403, 409], "ζ = 1/4*": [-12, -12, -3, -3, 35, 45, 45, 58, 58, 100, 158, 188, 202, 202, 207, 207, 212, 212, 220, 220, 370, 390, 402, 409], "ζ = 3/8*": [-10, -10, -4, -4, 46, 46, 51, 56, 56, 87, 165, 185, 202, 202, 205, 205, 212, 212, 219, 219, 370, 390, 402, 409], "ζ = 1/2": [-9, -9, -5, -5, 47, 47, 56, 56, 62, 78, 167, 184, 203, 203, 205, 205, 212, 212, 219, 219, 370, 390, 402, 409]}}, "density_of_states": {"bin_width_cm-1": 25, "percent_of_modes": [3, 17, 6, 8, 5, 4, 4, 5, 13, 12, 5, 1, 0, 3, 5, 8, 1], "percent_imaginary": "<0.1"}, "mean_frequency_cm-1": null, "zero_point_energy_meV_per_atom": null, "vibrational_entropy_J_per_K_mol_atoms": null, "isochoric_heat_capacity_J_per_K_mol_atoms": null}, "structure": {"cell": {"a": 4.046, "c": 14.884}, "sites": [["Ag", "1a", 0, 0, 0], ["Y", "2h", "1/3", "2/3", 0.2523], ["Au", "1f", "2/3", "1/3", 0.5], ["S", "2g", 0, 0, 0.157], ["S", "2i", "2/3", "1/3", 0.3469]], "relaxed_in": "r²SCAN+rVV10", "starting_structure": "a calculated one from the Open Quantum Materials Database"}, "ground_state": {"method": "r²SCAN+rVV10", "program": "our DFT code", "energy_above_hull_meV_per_atom": 85, "magnetic_order": "none"}, "notes_on_the_results": {"notes": ["There are imaginary modes at 2 of the 4 wavevectors that were calculated. The lowest calculated mode is 14i cm⁻¹ at Γ. It has 58% of its kinetic energy on Y and 42% on S, and moves the atoms mostly perpendicular to c. So the crystal would probably distort at 0 K, unless zero-point motion prevents it. Heat can make such a structure stable, which harmonic phonons can't show.", "The optical frequencies at Γ are without the shift of the longitudinal modes, which takes none above the highest.", "The sums over the modes don't count as values, since they need every mode to be real. With every imaginary mode taken as a real one of the same size, the sums over the zone give a mean frequency of 180 cm⁻¹, a zero-point energy of 33.5 meV per atom, and at 298 K an entropy of 36.9 and a heat capacity of 23.0 J/(K·mol of atoms). The lowest gap in the spectrum runs from 304 to 339 cm⁻¹."]}, "run_times": {"this_property": ["Our DFT code, r²SCAN+rVV10 single point (8 atoms, 256 k-points): 16 s on 4 vCPUs (AMD EPYC).", "Our DFT code, r²SCAN+rVV10 single point, 30 runs: from 12 s (8 atoms, 256 k-points) to 30 s (16 atoms, 128 k-points) on 16 vCPUs (AMD EPYC), summing to 10 min.", "Our DFT code, r²SCAN DFPT permittivity and Born charges with their ground state (8 atoms, 98 k-points, further k-points of its own for the field's response): 21 s on 16 vCPUs (AMD EPYC).", "phonopy, phonon spectrum and thermal properties from given force constants (8 atoms): 2 s on 4 vCPUs (AMD EPYC).", "phonopy, phonon density of states from given force constants (8 atoms): 2 s on 4 vCPUs (AMD EPYC).", "phonopy, phonon dispersion from given force constants (8 atoms): 1 s on 4 vCPUs (AMD EPYC).", "Together these used 2.8 vCPU-hours."]}}